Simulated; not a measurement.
{"formula": "Ba3RhIn", "space_group": "Pm", "property": "electric field gradients and quadrupole couplings", "method": {"name": "r²SCAN", "program": "dft", "known_error": "In our tests on 74 crystals, none a known magnet or with a U, 83 quadrupole couplings lay typically 10% from the measured ones, but small ones can be far off, and in four salts with nearly degenerate d orbitals Fe's Mössbauer splittings were mostly 1.6 to 3 times too large."}, "notes": ["The gradients are for atoms at rest. Vzz is the tensor's principal value of largest size. A coupling is the size of eQVzz/h, for the isotope's tabulated quadrupole moment Q (Stone, IAEA, INDC(NDS)-0833, 2021). A site's number counts its element's sites in the structure's order.", "Spin–orbit coupling is left out, which can move the gradients at and beside In. In our tests it moved some heavy elements' by next to nothing, and Bi's in Bi₂Se₃ by over half.", "The gradients are those of the magnetic state, whose order, uneven filling of the orbitals or slight distortion can give a site a gradient or an asymmetry that the structure's symmetry forbids. Where it makes a site's atoms differ, the largest is given. An NQR line leaves out the hyperfine field of that order, which would split it."], "caution": "Some of these results are doubtful; see the notes after them.", "structure": {"cell": {"a": 8.215, "b": 5.973, "c": 8.244, "beta": 93.85}, "sites": [["Ba", "1a", 0, 0, 0], ["Ba", "1a", 0.0965, 0, 0.5041], ["Ba", "1a", 0.4568, 0, 0.1187], ["Ba", "1a", 0.6269, 0, 0.5786], ["Ba", "1b", 0.3527, 0.5, 0.7776], ["Ba", "1b", 0.8284, 0.5, 0.2541], ["Rh", "1a", 0.7821, 0, 0.2887], ["Rh", "1b", 0.1296, 0.5, 0.0174], ["In", "1b", 0.2961, 0.5, 0.3141], ["In", "1b", 0.8982, 0.5, 0.7641]], "relaxed_in": "r²SCAN", "starting_structure": "a calculated one from the Alexandria database"}, "values": {"sites": {"Ba1": {"Vzz_1e21_V_per_m2": -12.0, "asymmetry": 0.56, "isotope": "137Ba", "quadrupole_coupling_size_MHz": 68.6, "highest_NQR_line_MHz": 36.0}, "Ba2": {"Vzz_1e21_V_per_m2": 4.86, "asymmetry": 0.96, "isotope": "137Ba", "quadrupole_coupling_size_MHz": 27.7, "highest_NQR_line_MHz": 15.8}, "Ba3": {"Vzz_1e21_V_per_m2": 4.98, "asymmetry": 0.83, "isotope": "137Ba", "quadrupole_coupling_size_MHz": 28.4, "highest_NQR_line_MHz": 15.8}, "Ba4": {"Vzz_1e21_V_per_m2": 6.35, "asymmetry": 0.02, "isotope": "137Ba", "quadrupole_coupling_size_MHz": 36.2, "highest_NQR_line_MHz": 18.1}, "Ba5": {"Vzz_1e21_V_per_m2": 8.33, "asymmetry": 0.17, "isotope": "137Ba", "quadrupole_coupling_size_MHz": 47.5, "highest_NQR_line_MHz": 23.9}, "Ba6": {"Vzz_1e21_V_per_m2": -4.69, "asymmetry": 0.44, "isotope": "137Ba", "quadrupole_coupling_size_MHz": 26.8, "highest_NQR_line_MHz": 13.8}, "Rh1": {"Vzz_1e21_V_per_m2": -4.28, "asymmetry": 0.45}, "Rh2": {"Vzz_1e21_V_per_m2": -12.8, "asymmetry": 0.56}, "In1": {"Vzz_1e21_V_per_m2": 15.1, "asymmetry": 0.98, "isotope": "115In", "quadrupole_coupling_size_MHz": 283, "highest_NQR_line_MHz": 43.2}, "In2": {"Vzz_1e21_V_per_m2": -16.9, "asymmetry": 0.56, "Vzz_axis": "towards a neighbouring Rh", "isotope": "115In", "quadrupole_coupling_size_MHz": 316, "highest_NQR_line_MHz": 51.3}}}, "ground_state": {"method": "r²SCAN", "program": "dft", "energy_above_hull_meV_per_atom": 52, "magnetic_order": "ferromagnetic", "kind_of_order_is_decided_in_this_method": false}, "notes_on_the_results": {"notes": ["By Löwdin's projections, In1's p orbital along the axis of Vzz holds 0.60 electrons, and the two across it 0.81 each on average; In2's p orbital along the axis of Vzz holds 0.84 electrons, and the two across it 0.68 each on average. These counts move charge from anions to cations, so they compare only between sites with like neighbours, and to about 0.03 electron. In our tests such counts followed large changes of a gradient, but not always those of about 10%.", "At Ba1, Ba2, Ba3, Ba4, Ba5, Ba6, Rh1 and Rh2, a coarser mesh of k-points may change the gradient by up to a quarter, or by 0.04 × 10²¹ V/m² where it is small.", "Where the asymmetry is near 1, Vzz's sign and axis say little.", "The remaining notes are on the crystal's structure and ground state.", "The crystal's relaxation moved far from the starting structure.", "The magnetic order is undecided, since no order with opposed spins was tried. DFT often gives a metal weak moments that the real one lacks, so this one's may not be real."]}, "run_times": {"this_property": ["r²SCAN single point with electric field gradients, 2 runs (10 atoms, spin-polarised): 16 min (990 k-points) and 35 min (480 k-points) on 16 vCPUs.", "r²SCAN single point, 2 runs (10 atoms, 216 k-points, spin-polarised): 4.2 to 5.3 min each on 16 vCPUs (AMD EPYC).", "Together these used 16 vCPU-hours."]}}